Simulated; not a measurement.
{"material": "amorphous Ba₀.₈Ga₀.₂O₀.₉₄N₀.₁ on GaN", "family": "amorphous insulators on GaN and silicon carbide", "design": {"channel": "GaN", "host": "Ba", "guest": "Ga", "share": 0.2, "nitrogen": 0.1}, "what": "one periodic stack of amorphous Ba₀.₈Ga₀.₂O₀.₉₄N₀.₁ and GaN(0001), with two interfaces", "formula": "Ba40Ga130H18N126O55", "method": "Quenched from the melt with the learned potential PET-MAD, and partly relaxed in r²SCAN with the channel's inner planes held. The barriers use this stack's line-up, HSE06 edges for the channel, and dielectric-dependent PBE0 edges for the vibrating glass. The channel is two mirrored halves, whose backs are capped with hydrogen and face each other across a gap.", "check_against_measurements": {"summary": "Barriers for holes were compared with 18 photoemission values from three groups, mostly of simple oxides on GaN. A change of insulator within one group's values was 0.63 eV off, against 1.03 eV for predicting no change, but among the metal oxides alone it was hardly better than predicting no change. Barriers for electrons failed the same check (1.6 eV off, no better than no change), and oxynitrides, the interface's own dipole and the other properties are unchecked.", "properties": {"barrier for holes": {"bar": "missed, with an error in a change of 0.63 eV, where 0.5 was allowed and predicting no change gives 1.03", "least_change_taken_as_resolved": "0.65 eV"}}, "failed": {"barrier for electrons": "an error in a change of 1.63 eV, against a bar of 0.50 and 1.60 for predicting no change"}}, "known_limit": "Against 12 measured cases on GaN and SiC, ten of this method's conduction edges were within about 0.8 eV, as often high as low. MgO's was about 3 eV too low, and that of an oxide of Al and Ti 1.5 eV too high. So a change in the barrier for electrons between insulators was no better than predicting none.", "caveats": ["By our own rule, a cell is partly crystallised if its cations' strongest Bragg peak is over half a perfect crystal's. Glassy ones have 0.15 to 0.4 of it, and some lie between.", "The hybrid's gaps of these glasses can miss those of real films by about 2 eV either way. Silica's is 9.9 eV against a measured 8.9 (Afanas'ev and Stesmans, 2000), and MgO's barriers on GaN are 2.3 eV for holes and 0.1 for electrons, against a measured 1.2 and 2.8 (Supardan and colleagues, 2019)."], "quench_ps": 13.8, "partly_crystallised": false, "strongest_bragg_peak_of_the_cations": 0.308, "barriers_ev": {"electrons": -0.037, "holes": -0.171}, "r2scan_gap_at_one_k_point_ev": 0.07, "largest_force_left_ev_angstrom": 0.321, "structure_from_learned_potential": {"lattice_angstrom": [[9.567, 5.524, 0.0], [-9.567, 5.524, 0.0], [0.0, 0.0, 54.281]], "sites_fractional": [["Ga", 0.9946, 0.4951, 0.5182], ["Ga", 0.1846, 0.8382, 0.517], ["Ga", 0.0172, 0.0015, 0.5194], ["Ga", 0.1654, 0.3369, 0.5155], ["Ga", 0.3314, 0.6728, 0.5104], ["Ga", 0.3335, 0.1715, 0.5088], ["Ga", 0.5028, 0.5084, 0.5164], ["Ga", 0.6658, 0.8375, 0.5173], ["Ga", 0.4826, 0.98, 0.517], ["Ga", 0.6659, 0.3322, 0.5191], ["Ga", 0.8373, 0.6706, 0.5178], ["Ga", 0.8339, 0.1601, 0.5191], ["N", 0.159, 0.6613, 0.5043], ["N", 0.3357, 0.0079, 0.5027], ["N", 0.1677, 0.1722, 0.5037], ["N", 0.3344, 0.5045, 0.5045], ["N", 0.5001, 0.8321, 0.5022], ["N", 0.5027, 0.3389, 0.505], ["N", 0.6705, 0.6724, 0.5051], ["N", 0.8438, 0.9991, 0.5066], ["N", 0.659, 0.1569, 0.5084], ["N", 0.8303, 0.4982, 0.5059], ["N", 0.0103, 0.8317, 0.5062], ["N", 0.9946, 0.3301, 0.5049], ["Ga", 0.1633, 0.6653, 0.4683], ["Ga", 0.3335, 0.9989, 0.4673], ["Ga", 0.1637, 0.1663, 0.4679], ["Ga", 0.3337, 0.4994, 0.4682], ["Ga", 0.5019, 0.8345, 0.4672], ["Ga", 0.5032, 0.3362, 0.4684], ["Ga", 0.6681, 0.6685, 0.4693], ["Ga", 0.8353, 0.0003, 0.4702], ["Ga", 0.6662, 0.1655, 0.4705], ["Ga", 0.8332, 0.5003, 0.4698], ["Ga", 0.0009, 0.8332, 0.4699], ["Ga", 0.9983, 0.3329, 0.4693], ["N", 0.0, 0.5, 0.4573], ["N", 0.1667, 0.8333, 0.4573], ["N", 0.0, 0.0, 0.4573], ["N", 0.1667, 0.3333, 0.4573], ["N", 0.3333, 0.6667, 0.4573], ["N", 0.3333, 0.1667, 0.4573], ["N", 0.5, 0.5, 0.4573], ["N", 0.6667, 0.8333, 0.4573], ["N", 0.5, 0.0, 0.4573], ["N", 0.6667, 0.3333, 0.4573], ["N", 0.8333, 0.6667, 0.4573], ["N", 0.8333, 0.1667, 0.4573], ["Ga", 0.0, 0.5, 0.4212], ["Ga", 0.1667, 0.8333, 0.4212], ["Ga", 0.0, 0.0, 0.4212], ["Ga", 0.1667, 0.3333, 0.4212], ["Ga", 0.3333, 0.6667, 0.4212], ["Ga", 0.3333, 0.1667, 0.4212], ["Ga", 0.5, 0.5, 0.4212], ["Ga", 0.6667, 0.8333, 0.4212], ["Ga", 0.5, 0.0, 0.4212], ["Ga", 0.6667, 0.3333, 0.4212], ["Ga", 0.8333, 0.6667, 0.4212], ["Ga", 0.8333, 0.1667, 0.4212], ["N", 0.1667, 0.6667, 0.4094], ["N", 0.3333, 1.0, 0.4094], ["N", 0.1667, 0.1667, 0.4094], ["N", 0.3333, 0.5, 0.4094], ["N", 0.5, 0.8333, 0.4094], ["N", 0.5, 0.3333, 0.4094], ["N", 0.6667, 0.6667, 0.4094], ["N", 0.8333, 1.0, 0.4094], ["N", 0.6667, 0.1667, 0.4094], ["N", 0.8333, 0.5, 0.4094], ["N", 0.0, 0.8333, 0.4094], ["N", 1.0, 0.3333, 0.4094], ["Ga", 0.1667, 0.6667, 0.3734], ["Ga", 0.3333, 1.0, 0.3734], ["Ga", 0.1667, 0.1667, 0.3734], ["Ga", 0.3333, 0.5, 0.3734], ["Ga", 0.5, 0.8333, 0.3734], ["Ga", 0.5, 0.3333, 0.3734], ["Ga", 0.6667, 0.6667, 0.3734], ["Ga", 0.8333, 1.0, 0.3734], ["Ga", 0.6667, 0.1667, 0.3734], ["Ga", 0.8333, 0.5, 0.3734], ["Ga", 0.0, 0.8333, 0.3734], ["Ga", 1.0, 0.3333, 0.3734], ["N", 0.0, 0.5, 0.3616], ["N", 0.1667, 0.8333, 0.3616], ["N", 0.0, 0.0, 0.3616], ["N", 0.1667, 0.3333, 0.3616], ["N", 0.3333, 0.6667, 0.3616], ["N", 0.3333, 0.1667, 0.3616], ["N", 0.5, 0.5, 0.3616], ["N", 0.6667, 0.8333, 0.3616], ["N", 0.5, 0.0, 0.3616], ["N", 0.6667, 0.3333, 0.3616], ["N", 0.8333, 0.6667, 0.3616], ["N", 0.8333, 0.1667, 0.3616], ["Ga", 0.0, 0.5, 0.3255], ["Ga", 0.1667, 0.8333, 0.3255], ["Ga", 0.0, 0.0, 0.3255], ["Ga", 0.1667, 0.3333, 0.3255], ["Ga", 0.3333, 0.6667, 0.3255], ["Ga", 0.3333, 0.1667, 0.3255], ["Ga", 0.5, 0.5, 0.3255], ["Ga", 0.6667, 0.8333, 0.3255], ["Ga", 0.5, 0.0, 0.3255], ["Ga", 0.6667, 0.3333, 0.3255], ["Ga", 0.8333, 0.6667, 0.3255], ["Ga", 0.8333, 0.1667, 0.3255], ["N", 0.1667, 0.6667, 0.3137], ["N", 0.3333, 1.0, 0.3137], ["N", 0.1667, 0.1667, 0.3137], ["N", 0.3333, 0.5, 0.3137], ["N", 0.5, 0.8333, 0.3137], ["N", 0.5, 0.3333, 0.3137], ["N", 0.6667, 0.6667, 0.3137], ["N", 0.8333, 1.0, 0.3137], ["N", 0.6667, 0.1667, 0.3137], ["N", 0.8333, 0.5, 0.3137], ["N", 0.0, 0.8333, 0.3137], ["N", 1.0, 0.3333, 0.3137], ["H", 0.3333, 1.0, 0.2949], ["H", 0.1667, 0.1667, 0.2949], ["H", 0.3333, 0.5, 0.2949], ["H", 0.5, 0.8333, 0.2949], ["H", 0.6667, 0.6667, 0.2949], ["H", 0.6667, 0.1667, 0.2949], ["H", 0.8333, 0.5, 0.2949], ["H", 0.0, 0.8333, 0.2949], ["H", 1.0, 0.3333, 0.2949], ["Ga", 0.0086, 0.5038, 0.9978], ["Ga", 0.1634, 0.8287, 0.9991], ["Ga", 0.992, 0.9968, 0.9984], ["Ga", 0.179, 0.3349, 0.9974], ["Ga", 0.3395, 0.669, 0.9977], ["Ga", 0.3245, 0.1607, 0.0086], ["Ga", 0.5099, 0.4929, 0.0014], ["Ga", 0.6672, 0.8328, 0.0091], ["Ga", 0.5023, 0.0117, 0.9975], ["Ga", 0.6588, 0.3448, 0.001], ["Ga", 0.8279, 0.6627, 0.9979], ["Ga", 0.8344, 0.1773, 0.9975], ["N", 0.1728, 0.6677, 0.0109], ["N", 0.3303, 0.9952, 0.0113], ["N", 0.1577, 0.1617, 0.0119], ["N", 0.3429, 0.5038, 0.0102], ["N", 0.5009, 0.8402, 0.0104], ["N", 0.4895, 0.3235, 0.0153], ["N", 0.6676, 0.6657, 0.0134], ["N", 0.8315, 0.0066, 0.0116], ["N", 0.6671, 0.176, 0.0106], ["N", 0.8391, 0.5017, 0.0108], ["N", 0.9964, 0.831, 0.0102], ["N", 0.0089, 0.3361, 0.0094], ["Ga", 0.1667, 0.6659, 0.0473], ["Ga", 0.333, 0.9969, 0.0486], ["Ga", 0.1631, 0.1667, 0.0487], ["Ga", 0.3342, 0.5005, 0.0472], ["Ga", 0.4967, 0.8337, 0.0483], ["Ga", 0.5008, 0.3336, 0.0504], ["Ga", 0.6675, 0.6643, 0.0495], ["Ga", 0.8362, 0.0042, 0.0485], ["Ga", 0.6673, 0.168, 0.0472], ["Ga", 0.8353, 0.5006, 0.0474], ["Ga", 0.999, 0.8324, 0.047], ["Ga", 0.0014, 0.3344, 0.0466], ["N", 0.0, 0.5, 0.0596], ["N", 0.1667, 0.8333, 0.0596], ["N", 0.0, 0.0, 0.0596], ["N", 0.1667, 0.3333, 0.0596], ["N", 0.3333, 0.6667, 0.0596], ["N", 0.3333, 0.1667, 0.0596], ["N", 0.5, 0.5, 0.0596], ["N", 0.6667, 0.8333, 0.0596], ["N", 0.5, 0.0, 0.0596], ["N", 0.6667, 0.3333, 0.0596], ["N", 0.8333, 0.6667, 0.0596], ["N", 0.8333, 0.1667, 0.0596], ["Ga", 0.0, 0.5, 0.0957], ["Ga", 0.1667, 0.8333, 0.0957], ["Ga", 0.0, 0.0, 0.0957], ["Ga", 0.1667, 0.3333, 0.0957], ["Ga", 0.3333, 0.6667, 0.0957], ["Ga", 0.3333, 0.1667, 0.0957], ["Ga", 0.5, 0.5, 0.0957], ["Ga", 0.6667, 0.8333, 0.0957], ["Ga", 0.5, 0.0, 0.0957], ["Ga", 0.6667, 0.3333, 0.0957], ["Ga", 0.8333, 0.6667, 0.0957], ["Ga", 0.8333, 0.1667, 0.0957], ["N", 0.1667, 0.6667, 0.1075], ["N", 0.3333, 1.0, 0.1075], ["N", 0.1667, 0.1667, 0.1075], ["N", 0.3333, 0.5, 0.1075], ["N", 0.5, 0.8333, 0.1075], ["N", 0.5, 0.3333, 0.1075], ["N", 0.6667, 0.6667, 0.1075], ["N", 0.8333, 1.0, 0.1075], ["N", 0.6667, 0.1667, 0.1075], ["N", 0.8333, 0.5, 0.1075], ["N", 0.0, 0.8333, 0.1075], ["N", 1.0, 0.3333, 0.1075], ["Ga", 0.1667, 0.6667, 0.1435], ["Ga", 0.3333, 1.0, 0.1435], ["Ga", 0.1667, 0.1667, 0.1435], ["Ga", 0.3333, 0.5, 0.1435], ["Ga", 0.5, 0.8333, 0.1435], ["Ga", 0.5, 0.3333, 0.1435], ["Ga", 0.6667, 0.6667, 0.1435], ["Ga", 0.8333, 1.0, 0.1435], ["Ga", 0.6667, 0.1667, 0.1435], ["Ga", 0.8333, 0.5, 0.1435], ["Ga", 0.0, 0.8333, 0.1435], ["Ga", 1.0, 0.3333, 0.1435], ["N", 0.0, 0.5, 0.1553], ["N", 0.1667, 0.8333, 0.1553], ["N", 0.0, 0.0, 0.1553], ["N", 0.1667, 0.3333, 0.1553], ["N", 0.3333, 0.6667, 0.1553], ["N", 0.3333, 0.1667, 0.1553], ["N", 0.5, 0.5, 0.1553], ["N", 0.6667, 0.8333, 0.1553], ["N", 0.5, 0.0, 0.1553], ["N", 0.6667, 0.3333, 0.1553], ["N", 0.8333, 0.6667, 0.1553], ["N", 0.8333, 0.1667, 0.1553], ["Ga", 0.0, 0.5, 0.1914], ["Ga", 0.1667, 0.8333, 0.1914], ["Ga", 0.0, 0.0, 0.1914], ["Ga", 0.1667, 0.3333, 0.1914], ["Ga", 0.3333, 0.6667, 0.1914], ["Ga", 0.3333, 0.1667, 0.1914], ["Ga", 0.5, 0.5, 0.1914], ["Ga", 0.6667, 0.8333, 0.1914], ["Ga", 0.5, 0.0, 0.1914], ["Ga", 0.6667, 0.3333, 0.1914], ["Ga", 0.8333, 0.6667, 0.1914], ["Ga", 0.8333, 0.1667, 0.1914], ["N", 0.1667, 0.6667, 0.2032], ["N", 0.3333, 1.0, 0.2032], ["N", 0.1667, 0.1667, 0.2032], ["N", 0.3333, 0.5, 0.2032], ["N", 0.5, 0.8333, 0.2032], ["N", 0.5, 0.3333, 0.2032], ["N", 0.6667, 0.6667, 0.2032], ["N", 0.8333, 1.0, 0.2032], ["N", 0.6667, 0.1667, 0.2032], ["N", 0.8333, 0.5, 0.2032], ["N", 0.0, 0.8333, 0.2032], ["N", 1.0, 0.3333, 0.2032], ["H", 0.3333, 1.0, 0.222], ["H", 0.1667, 0.1667, 0.222], ["H", 0.3333, 0.5, 0.222], ["H", 0.5, 0.8333, 0.222], ["H", 0.6667, 0.6667, 0.222], ["H", 0.6667, 0.1667, 0.222], ["H", 0.8333, 0.5, 0.222], ["H", 0.0, 0.8333, 0.222], ["H", 1.0, 0.3333, 0.222], ["Ba", 0.6571, 0.929, 0.952], ["Ba", 0.4381, 0.8719, 0.8918], ["O", 0.8579, 0.1737, 0.5529], ["O", 0.1764, 0.3476, 0.5488], ["Ba", 0.4448, 0.5037, 0.9433], ["O", 0.5041, 0.5119, 0.5502], ["O", 0.6512, 0.3482, 0.5525], ["O", 0.6591, 0.5069, 0.5963], ["Ba", 0.7833, 0.396, 0.9454], ["Ba", 0.8421, 0.9216, 0.5769], ["Ba", 0.6216, 0.6555, 0.8826], ["O", 0.155, 0.7694, 0.7912], ["Ba", 0.9747, 0.5908, 0.7296], ["Ba", 0.839, 0.9995, 0.8373], ["Ba", 0.2397, 0.7532, 0.6529], ["O", 0.1995, 0.7185, 0.9167], ["O", 0.6925, 0.9168, 0.7398], ["O", 0.97, 0.1939, 0.764], ["Ba", 0.6018, 0.6709, 0.7632], ["O", 0.4798, 0.5211, 0.7282], ["O", 0.6715, 0.7142, 0.6702], ["O", 0.3495, 0.6784, 0.9628], ["O", 0.4846, 0.1152, 0.7746], ["O", 0.417, 0.6519, 0.8517], ["Ba", 0.1551, 0.8785, 0.5864], ["Ga", 0.2302, 0.6617, 0.7862], ["O", 0.4189, 0.3894, 0.9007], ["O", 0.7824, 0.5438, 0.9053], ["Ga", 0.0598, 0.1685, 0.7934], ["O", 0.2307, 0.3246, 0.9651], ["Ga", 0.9689, 0.3432, 0.7837], ["O", 0.1368, 0.1181, 0.7144], ["Ba", 0.6206, 0.0063, 0.7814], ["Ga", 0.0199, 0.3348, 0.5629], ["O", 0.983, 0.9151, 0.6133], ["O", 0.0915, 0.7468, 0.6925], ["O", 0.0872, 0.0106, 0.5503], ["N", 0.0026, 0.2743, 0.8136], ["O", 0.0296, 0.5249, 0.9628], ["Ba", 0.3233, 0.0587, 0.9426], ["O", 0.8708, 0.8324, 0.8656], ["Ba", 0.223, 0.3625, 0.7418], ["Ba", 0.5973, 0.3544, 0.7571], ["Ba", 0.7932, 0.1948, 0.7298], ["O", 0.3821, 0.0947, 0.5948], ["O", 0.8034, 0.3293, 0.7739], ["O", 0.7257, 0.2222, 0.6226], ["Ba", 0.5926, 0.3184, 0.884], ["N", 0.7018, 0.8941, 0.9046], ["O", 0.8268, 0.1824, 0.9634], ["Ba", 0.3333, 0.2818, 0.5746], ["Ba", 0.1801, 0.2067, 0.6371], ["O", 0.5985, 0.8616, 0.6028], ["O", 0.0025, 0.4856, 0.5517], ["Ba", 0.9429, 0.9522, 0.7467], ["N", 0.9516, 0.1083, 0.665], ["O", 0.3206, 0.4677, 0.6036], ["Ga", 0.887, 0.9651, 0.892], ["Ba", 0.0256, 0.1945, 0.9386], ["Ba", 0.2742, 0.9912, 0.6984], ["Ba", 0.6805, 0.3151, 0.8204], ["Ba", 0.2406, 0.1637, 0.88], ["O", 0.0236, 0.3359, 0.5965], ["N", 0.4078, 0.6983, 0.7935], ["O", 0.8226, 0.6754, 0.5515], ["O", 0.4374, 0.2488, 0.8395], ["O", 0.8744, 0.4679, 0.8496], ["Ga", 0.4551, 0.7654, 0.8257], ["Ba", 0.3969, 0.4289, 0.8186], ["N", 0.7356, 0.5881, 0.9656], ["O", 0.2235, 0.0002, 0.6558], ["O", 0.1402, 0.4753, 0.6461], ["O", 0.3324, 0.8575, 0.54], ["Ga", 0.0377, 0.1673, 0.6943], ["Ba", 0.8693, 0.4607, 0.5969], ["O", 0.1143, 0.5062, 0.7676], ["O", 0.5798, 0.9505, 0.8285], ["O", 0.8498, 0.6939, 0.7547], ["Ba", 0.5527, 0.7848, 0.7009], ["O", 0.4177, 0.0785, 0.8994], ["Ba", 0.5488, 0.5839, 0.6285], ["O", 0.1764, 0.6557, 0.6038], ["Ba", 0.4111, 0.694, 0.5736], ["O", 0.752, 0.3828, 0.7106], ["O", 0.6245, 0.8691, 0.5479], ["O", 0.4436, 0.3561, 0.653], ["Ba", 0.9168, 0.342, 0.6655], ["O", 0.2453, 0.2415, 0.7843], ["Ba", 0.693, 0.9825, 0.6421], ["Ba", 0.6079, 0.0903, 0.5796], ["Ga", 0.6643, 0.519, 0.5633], ["Ga", 0.1715, 0.4896, 0.6128], ["Ba", 0.9006, 0.6955, 0.8001], ["O", 0.5024, 0.0288, 0.9638], ["O", 0.1687, 0.8251, 0.9646], ["O", 0.0265, 0.3149, 0.7082], ["O", 0.0465, 0.9913, 0.9094], ["Ba", 0.047, 0.3917, 0.8562], ["Ba", 0.9358, 0.7821, 0.9413], ["Ba", 0.9834, 0.6819, 0.8808], ["Ga", 0.1923, 0.681, 0.95], ["Ba", 0.2881, 0.0427, 0.8031], ["O", 0.977, 0.1441, 0.8742], ["Ba", 0.479, 0.1615, 0.6383], ["Ba", 0.5905, 0.4712, 0.6911], ["N", 0.616, 0.4591, 0.9737], ["Ba", 0.9472, 0.8505, 0.6576], ["O", 0.4769, 0.9159, 0.6714], ["O", 0.9799, 0.9749, 0.7973], ["O", 0.6253, 0.4938, 0.7969], ["O", 0.9643, 0.9889, 0.9651]]}, "structure_after_r2scan": {"lattice_angstrom": [[9.567, 5.524, 0.0], [-9.567, 5.524, 0.0], [0.0, 0.0, 54.281]], "sites_fractional": [["Ga", 0.9952, 0.496, 0.519], ["Ga", 0.1868, 0.8406, 0.5176], ["Ga", 0.0142, 0.0016, 0.5201], ["Ga", 0.1647, 0.3358, 0.5161], ["Ga", 0.332, 0.668, 0.5098], ["Ga", 0.3344, 0.1711, 0.5106], ["Ga", 0.5039, 0.5072, 0.517], ["Ga", 0.6647, 0.8365, 0.5178], ["Ga", 0.4805, 0.9821, 0.5164], ["Ga", 0.6662, 0.3335, 0.5197], ["Ga", 0.8375, 0.6711, 0.5186], ["Ga", 0.833, 0.1613, 0.5191], ["N", 0.1619, 0.6636, 0.5051], ["N", 0.3338, 0.0071, 0.5022], ["N", 0.1673, 0.1711, 0.5044], ["N", 0.3349, 0.5011, 0.5045], ["N", 0.4987, 0.8323, 0.5027], ["N", 0.5036, 0.3388, 0.5052], ["N", 0.6705, 0.6721, 0.5053], ["N", 0.8413, 0.9992, 0.5067], ["N", 0.6587, 0.1581, 0.5084], ["N", 0.8314, 0.4993, 0.5063], ["N", 0.0108, 0.833, 0.5068], ["N", 0.9954, 0.3313, 0.5051], ["Ga", 0.1631, 0.6658, 0.4686], ["Ga", 0.3332, 0.9996, 0.4672], ["Ga", 0.1643, 0.1662, 0.4685], ["Ga", 0.3338, 0.4984, 0.4683], ["Ga", 0.5021, 0.8348, 0.4675], ["Ga", 0.5027, 0.3356, 0.4688], ["Ga", 0.6681, 0.6683, 0.4696], ["Ga", 0.8352, 0.0004, 0.4704], ["Ga", 0.6662, 0.166, 0.4706], ["Ga", 0.8331, 0.5003, 0.4702], ["Ga", 0.001, 0.8334, 0.4703], ["Ga", 0.9983, 0.333, 0.4695], ["N", 0.0, 0.5, 0.4573], ["N", 0.1667, 0.8333, 0.4573], ["N", 0.0, 0.0, 0.4573], ["N", 0.1667, 0.3333, 0.4573], ["N", 0.3333, 0.6667, 0.4573], ["N", 0.3333, 0.1667, 0.4573], ["N", 0.5, 0.5, 0.4573], ["N", 0.6667, 0.8333, 0.4573], ["N", 0.5, 0.0, 0.4573], ["N", 0.6667, 0.3333, 0.4573], ["N", 0.8333, 0.6667, 0.4573], ["N", 0.8333, 0.1667, 0.4573], ["Ga", 0.0, 0.5, 0.4212], ["Ga", 0.1667, 0.8333, 0.4212], ["Ga", 0.0, 0.0, 0.4212], ["Ga", 0.1667, 0.3333, 0.4212], ["Ga", 0.3333, 0.6667, 0.4212], ["Ga", 0.3333, 0.1667, 0.4212], ["Ga", 0.5, 0.5, 0.4212], ["Ga", 0.6667, 0.8333, 0.4212], ["Ga", 0.5, 0.0, 0.4212], ["Ga", 0.6667, 0.3333, 0.4212], ["Ga", 0.8333, 0.6667, 0.4212], ["Ga", 0.8333, 0.1667, 0.4212], ["N", 0.1667, 0.6667, 0.4094], ["N", 0.3333, 1.0, 0.4094], ["N", 0.1667, 0.1667, 0.4094], ["N", 0.3333, 0.5, 0.4094], ["N", 0.5, 0.8333, 0.4094], ["N", 0.5, 0.3333, 0.4094], ["N", 0.6667, 0.6667, 0.4094], ["N", 0.8333, 1.0, 0.4094], ["N", 0.6667, 0.1667, 0.4094], ["N", 0.8333, 0.5, 0.4094], ["N", 0.0, 0.8333, 0.4094], ["N", 1.0, 0.3333, 0.4094], ["Ga", 0.1667, 0.6667, 0.3734], ["Ga", 0.3333, 1.0, 0.3734], ["Ga", 0.1667, 0.1667, 0.3734], ["Ga", 0.3333, 0.5, 0.3734], ["Ga", 0.5, 0.8333, 0.3734], ["Ga", 0.5, 0.3333, 0.3734], ["Ga", 0.6667, 0.6667, 0.3734], ["Ga", 0.8333, 1.0, 0.3734], ["Ga", 0.6667, 0.1667, 0.3734], ["Ga", 0.8333, 0.5, 0.3734], ["Ga", 0.0, 0.8333, 0.3734], ["Ga", 1.0, 0.3333, 0.3734], ["N", 0.0, 0.5, 0.3616], ["N", 0.1667, 0.8333, 0.3616], ["N", 0.0, 0.0, 0.3616], ["N", 0.1667, 0.3333, 0.3616], ["N", 0.3333, 0.6667, 0.3616], ["N", 0.3333, 0.1667, 0.3616], ["N", 0.5, 0.5, 0.3616], ["N", 0.6667, 0.8333, 0.3616], ["N", 0.5, 0.0, 0.3616], ["N", 0.6667, 0.3333, 0.3616], ["N", 0.8333, 0.6667, 0.3616], ["N", 0.8333, 0.1667, 0.3616], ["Ga", 0.0, 0.5, 0.3255], ["Ga", 0.1667, 0.8333, 0.3255], ["Ga", 0.0, 0.0, 0.3255], ["Ga", 0.1667, 0.3333, 0.3255], ["Ga", 0.3333, 0.6667, 0.3255], ["Ga", 0.3333, 0.1667, 0.3255], ["Ga", 0.5, 0.5, 0.3255], ["Ga", 0.6667, 0.8333, 0.3255], ["Ga", 0.5, 0.0, 0.3255], ["Ga", 0.6667, 0.3333, 0.3255], ["Ga", 0.8333, 0.6667, 0.3255], ["Ga", 0.8333, 0.1667, 0.3255], ["N", 0.1667, 0.6667, 0.3137], ["N", 0.3333, 1.0, 0.3137], ["N", 0.1667, 0.1667, 0.3137], ["N", 0.3333, 0.5, 0.3137], ["N", 0.5, 0.8333, 0.3137], ["N", 0.5, 0.3333, 0.3137], ["N", 0.6667, 0.6667, 0.3137], ["N", 0.8333, 1.0, 0.3137], ["N", 0.6667, 0.1667, 0.3137], ["N", 0.8333, 0.5, 0.3137], ["N", 0.0, 0.8333, 0.3137], ["N", 1.0, 0.3333, 0.3137], ["H", 0.3333, 1.0, 0.2949], ["H", 0.1667, 0.1667, 0.2949], ["H", 0.3333, 0.5, 0.2949], ["H", 0.5, 0.8333, 0.2949], ["H", 0.6667, 0.6667, 0.2949], ["H", 0.6667, 0.1667, 0.2949], ["H", 0.8333, 0.5, 0.2949], ["H", 0.0, 0.8333, 0.2949], ["H", 1.0, 0.3333, 0.2949], ["Ga", 0.0053, 0.4997, 0.9986], ["Ga", 0.1611, 0.8259, 0.9993], ["Ga", 0.9984, 0.9996, 0.9989], ["Ga", 0.1795, 0.3366, 0.9978], ["Ga", 0.3408, 0.6729, 0.9978], ["Ga", 0.3263, 0.1623, 0.0084], ["Ga", 0.5119, 0.4954, 0.0021], ["Ga", 0.67, 0.8272, 0.9969], ["Ga", 0.4993, 0.012, 0.9988], ["Ga", 0.6582, 0.3413, 0.0013], ["Ga", 0.8254, 0.6591, 0.9992], ["Ga", 0.8315, 0.1669, 0.9977], ["N", 0.1706, 0.6653, 0.0111], ["N", 0.3257, 0.9938, 0.0121], ["N", 0.1619, 0.1662, 0.0127], ["N", 0.343, 0.5057, 0.0104], ["N", 0.5018, 0.8423, 0.0101], ["N", 0.4909, 0.3243, 0.0156], ["N", 0.6679, 0.6658, 0.0137], ["N", 0.8337, 0.0021, 0.011], ["N", 0.6683, 0.1748, 0.0111], ["N", 0.838, 0.4984, 0.0117], ["N", 0.9965, 0.8294, 0.0107], ["N", 0.0065, 0.3328, 0.0096], ["Ga", 0.1674, 0.6659, 0.0472], ["Ga", 0.3327, 0.9964, 0.0485], ["Ga", 0.1629, 0.1667, 0.0486], ["Ga", 0.3345, 0.5014, 0.047], ["Ga", 0.5009, 0.8342, 0.0464], ["Ga", 0.5008, 0.3341, 0.0504], ["Ga", 0.6677, 0.6683, 0.0484], ["Ga", 0.8324, 0.9998, 0.0468], ["Ga", 0.6676, 0.1678, 0.0472], ["Ga", 0.835, 0.5006, 0.0475], ["Ga", 0.9988, 0.8325, 0.047], ["Ga", 0.0004, 0.3328, 0.0464], ["N", 0.0, 0.5, 0.0596], ["N", 0.1667, 0.8333, 0.0596], ["N", 0.0, 0.0, 0.0596], ["N", 0.1667, 0.3333, 0.0596], ["N", 0.3333, 0.6667, 0.0596], ["N", 0.3333, 0.1667, 0.0596], ["N", 0.5, 0.5, 0.0596], ["N", 0.6667, 0.8333, 0.0596], ["N", 0.5, 0.0, 0.0596], ["N", 0.6667, 0.3333, 0.0596], ["N", 0.8333, 0.6667, 0.0596], ["N", 0.8333, 0.1667, 0.0596], ["Ga", 0.0, 0.5, 0.0957], ["Ga", 0.1667, 0.8333, 0.0957], ["Ga", 0.0, 0.0, 0.0957], ["Ga", 0.1667, 0.3333, 0.0957], ["Ga", 0.3333, 0.6667, 0.0957], ["Ga", 0.3333, 0.1667, 0.0957], ["Ga", 0.5, 0.5, 0.0957], ["Ga", 0.6667, 0.8333, 0.0957], ["Ga", 0.5, 0.0, 0.0957], ["Ga", 0.6667, 0.3333, 0.0957], ["Ga", 0.8333, 0.6667, 0.0957], ["Ga", 0.8333, 0.1667, 0.0957], ["N", 0.1667, 0.6667, 0.1075], ["N", 0.3333, 1.0, 0.1075], ["N", 0.1667, 0.1667, 0.1075], ["N", 0.3333, 0.5, 0.1075], ["N", 0.5, 0.8333, 0.1075], ["N", 0.5, 0.3333, 0.1075], ["N", 0.6667, 0.6667, 0.1075], ["N", 0.8333, 1.0, 0.1075], ["N", 0.6667, 0.1667, 0.1075], ["N", 0.8333, 0.5, 0.1075], ["N", 0.0, 0.8333, 0.1075], ["N", 1.0, 0.3333, 0.1075], ["Ga", 0.1667, 0.6667, 0.1435], ["Ga", 0.3333, 1.0, 0.1435], ["Ga", 0.1667, 0.1667, 0.1435], ["Ga", 0.3333, 0.5, 0.1435], ["Ga", 0.5, 0.8333, 0.1435], ["Ga", 0.5, 0.3333, 0.1435], ["Ga", 0.6667, 0.6667, 0.1435], ["Ga", 0.8333, 1.0, 0.1435], ["Ga", 0.6667, 0.1667, 0.1435], ["Ga", 0.8333, 0.5, 0.1435], ["Ga", 0.0, 0.8333, 0.1435], ["Ga", 1.0, 0.3333, 0.1435], ["N", 0.0, 0.5, 0.1553], ["N", 0.1667, 0.8333, 0.1553], ["N", 0.0, 0.0, 0.1553], ["N", 0.1667, 0.3333, 0.1553], ["N", 0.3333, 0.6667, 0.1553], ["N", 0.3333, 0.1667, 0.1553], ["N", 0.5, 0.5, 0.1553], ["N", 0.6667, 0.8333, 0.1553], ["N", 0.5, 0.0, 0.1553], ["N", 0.6667, 0.3333, 0.1553], ["N", 0.8333, 0.6667, 0.1553], ["N", 0.8333, 0.1667, 0.1553], ["Ga", 0.0, 0.5, 0.1914], ["Ga", 0.1667, 0.8333, 0.1914], ["Ga", 0.0, 0.0, 0.1914], ["Ga", 0.1667, 0.3333, 0.1914], ["Ga", 0.3333, 0.6667, 0.1914], ["Ga", 0.3333, 0.1667, 0.1914], ["Ga", 0.5, 0.5, 0.1914], ["Ga", 0.6667, 0.8333, 0.1914], ["Ga", 0.5, 0.0, 0.1914], ["Ga", 0.6667, 0.3333, 0.1914], ["Ga", 0.8333, 0.6667, 0.1914], ["Ga", 0.8333, 0.1667, 0.1914], ["N", 0.1667, 0.6667, 0.2032], ["N", 0.3333, 1.0, 0.2032], ["N", 0.1667, 0.1667, 0.2032], ["N", 0.3333, 0.5, 0.2032], ["N", 0.5, 0.8333, 0.2032], ["N", 0.5, 0.3333, 0.2032], ["N", 0.6667, 0.6667, 0.2032], ["N", 0.8333, 1.0, 0.2032], ["N", 0.6667, 0.1667, 0.2032], ["N", 0.8333, 0.5, 0.2032], ["N", 0.0, 0.8333, 0.2032], ["N", 1.0, 0.3333, 0.2032], ["H", 0.3333, 1.0, 0.222], ["H", 0.1667, 0.1667, 0.222], ["H", 0.3333, 0.5, 0.222], ["H", 0.5, 0.8333, 0.222], ["H", 0.6667, 0.6667, 0.222], ["H", 0.6667, 0.1667, 0.222], ["H", 0.8333, 0.5, 0.222], ["H", 0.0, 0.8333, 0.222], ["H", 1.0, 0.3333, 0.222], ["Ba", 0.605, 0.9392, 0.9464], ["Ba", 0.3959, 0.8433, 0.8891], ["O", 0.8512, 0.173, 0.5531], ["O", 0.1744, 0.3516, 0.5494], ["Ba", 0.4463, 0.5058, 0.9434], ["O", 0.5024, 0.5099, 0.5509], ["O", 0.6486, 0.3463, 0.5533], ["O", 0.6586, 0.51, 0.5971], ["Ba", 0.7742, 0.3869, 0.9454], ["Ba", 0.8361, 0.9334, 0.5777], ["Ba", 0.591, 0.637, 0.8813], ["O", 0.1389, 0.7402, 0.8038], ["Ba", 0.9528, 0.5788, 0.7318], ["Ba", 0.8158, 0.9901, 0.8369], ["Ba", 0.2311, 0.7406, 0.6549], ["O", 0.1688, 0.6869, 0.9164], ["O", 0.6801, 0.901, 0.7423], ["O", 0.9633, 0.1835, 0.7663], ["Ba", 0.5929, 0.6556, 0.7651], ["O", 0.4725, 0.5052, 0.7305], ["O", 0.6656, 0.6872, 0.6722], ["O", 0.3402, 0.6806, 0.9627], ["O", 0.4424, 0.0828, 0.7722], ["O", 0.3794, 0.6386, 0.8531], ["Ba", 0.1357, 0.8722, 0.5872], ["Ga", 0.2012, 0.6329, 0.7906], ["O", 0.3872, 0.3638, 0.9014], ["O", 0.7479, 0.53, 0.9067], ["Ga", 0.0554, 0.1633, 0.7956], ["O", 0.2324, 0.3315, 0.9657], ["Ga", 0.9444, 0.3198, 0.7861], ["O", 0.1325, 0.112, 0.7171], ["Ba", 0.5789, 0.9775, 0.7805], ["Ga", 0.0145, 0.3327, 0.5633], ["O", 0.9835, 0.9377, 0.6148], ["O", 0.0816, 0.7295, 0.6952], ["O", 0.071, 0.0119, 0.5519], ["N", 0.9969, 0.2666, 0.8161], ["O", 0.0192, 0.5126, 0.9639], ["Ba", 0.293, 0.0612, 0.9447], ["O", 0.8424, 0.8158, 0.8649], ["Ba", 0.212, 0.3584, 0.7438], ["Ba", 0.5729, 0.3309, 0.7591], ["Ba", 0.7832, 0.1799, 0.7316], ["O", 0.3684, 0.0891, 0.5946], ["O", 0.7663, 0.2812, 0.7785], ["O", 0.733, 0.2416, 0.6326], ["Ba", 0.5628, 0.296, 0.8859], ["N", 0.6606, 0.8709, 0.9016], ["O", 0.817, 0.1662, 0.9636], ["Ba", 0.3246, 0.2798, 0.5752], ["Ba", 0.1568, 0.1961, 0.6374], ["O", 0.5762, 0.8783, 0.6023], ["O", 0.0018, 0.4859, 0.5525], ["Ba", 0.9357, 0.9456, 0.7491], ["N", 0.9347, 0.0905, 0.6686], ["O", 0.3146, 0.4731, 0.6035], ["Ga", 0.8503, 0.948, 0.8916], ["Ba", 0.0219, 0.1915, 0.9396], ["Ba", 0.2644, 0.9779, 0.7006], ["Ba", 0.6578, 0.2936, 0.8228], ["Ba", 0.2075, 0.1347, 0.88], ["O", 0.0153, 0.3228, 0.597], ["N", 0.3814, 0.6673, 0.7949], ["O", 0.8223, 0.6744, 0.5523], ["O", 0.4096, 0.222, 0.8413], ["O", 0.8398, 0.4374, 0.8541], ["Ga", 0.4226, 0.7466, 0.8262], ["Ba", 0.381, 0.4155, 0.8205], ["N", 0.7356, 0.5776, 0.9667], ["O", 0.2134, 0.98, 0.6578], ["O", 0.1396, 0.455, 0.6472], ["O", 0.338, 0.8782, 0.5421], ["Ga", 0.0321, 0.1579, 0.6965], ["Ba", 0.8516, 0.4401, 0.5992], ["O", 0.0766, 0.4925, 0.7703], ["O", 0.5509, 0.9308, 0.8287], ["O", 0.8456, 0.6919, 0.7594], ["Ba", 0.5536, 0.7738, 0.7014], ["O", 0.3792, 0.0526, 0.9005], ["Ba", 0.5342, 0.5668, 0.6304], ["O", 0.1414, 0.638, 0.6075], ["Ba", 0.4027, 0.688, 0.5735], ["O", 0.7242, 0.3639, 0.7177], ["O", 0.6216, 0.8582, 0.5487], ["O", 0.4258, 0.3381, 0.653], ["Ba", 0.9159, 0.3438, 0.6683], ["O", 0.2405, 0.2385, 0.7864], ["Ba", 0.6871, 0.9898, 0.6425], ["Ba", 0.5732, 0.0703, 0.5754], ["Ga", 0.6637, 0.5187, 0.5639], ["Ga", 0.1589, 0.481, 0.6137], ["Ba", 0.8846, 0.6861, 0.8047], ["O", 0.489, 0.0596, 0.9664], ["O", 0.1592, 0.8156, 0.9648], ["O", 0.0176, 0.3029, 0.711], ["O", 0.0057, 0.9745, 0.9097], ["Ba", 0.0315, 0.381, 0.8581], ["Ba", 0.9176, 0.7805, 0.9429], ["Ba", 0.9481, 0.6614, 0.8817], ["Ga", 0.1756, 0.6685, 0.95], ["Ba", 0.2654, 0.0256, 0.8048], ["O", 0.9441, 0.1291, 0.8747], ["Ba", 0.4617, 0.1448, 0.6386], ["Ba", 0.5716, 0.4456, 0.6924], ["N", 0.6154, 0.4534, 0.9742], ["Ba", 0.9393, 0.8443, 0.659], ["O", 0.4723, 0.9026, 0.6732], ["O", 0.9816, 0.9708, 0.8004], ["O", 0.6145, 0.4823, 0.8011], ["O", 0.0265, 0.0104, 0.9657]]}, "definitions": "The barrier for holes is the channel's valence edge less the insulator's, and that for electrons is the insulator's conduction edge less the channel's. By our own rule, the glass's valence edge passes over one filled level for every 20 anions, which in oxides usually puts it 0.2 to 0.7 eV under the highest, and with nitrogen can put it further. Its conduction edge passes over up to as many empty levels that are spread over fewer than ten atoms.", "run_times": ["r²SCAN and HSE06 on the channel's crystal (4 atoms): 11 s on 16 vCPUs (Intel Xeon).", "melt, quench and vibrations of the glass with PET-MAD, 6 runs (94 atoms): 1,491 to 1,587 s each on 4 vCPUs (AMD EPYC).", "r²SCAN relaxation of the glass in the DFT code, 6 runs (94 atoms): 520 to 1,796 s each on 16 vCPUs (Intel Xeon).", "levels of the glass in the DFT code, once with HSE06 and twice with dielectric-dependent PBE0, 6 runs (94 atoms): 467 to 1,024 s each on 16 vCPUs (Intel Xeon).", "melt and quench of the insulator on the channel with PET-MAD, 10 runs (279 atoms): 1,091 to 1,569 s each on 16 vCPUs (AMD EPYC).", "r²SCAN relaxation of the stack in the DFT code, 10 runs (369 atoms): 704 to 2,047 s each on 16 vCPUs (AMD EPYC, Intel Xeon)."]}